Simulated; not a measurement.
{"formula": "C6H4B2O4", "space_group": "Pbca", "property": "relaxed structure and formation energy", "method": {"name": "r²SCAN+rVV10", "program": "dft", "known_error": "On molecular and organic crystals with hydrogen in our tests, none with a Hubbard U, it put 14 formation energies 0.1 eV per atom below their measured enthalpies, and made volumes 5% too small, on average. Its competing phases and elements may have used any of our builds. Put on one zero, their energies agreed within 0.13 meV per atom in nine of ten, but about one magnetic run in fifty ended in another state."}, "notes": ["A learned potential took the relaxation's first steps, and DFT finished it. No distortion of lower symmetry was looked for, except any that an order of spins or orbitals brings, so the crystal may be unstable against one.", "The hull is built from a list of measured and predicted phases of these elements, in the same method. Most of those were relaxed by a learned potential and then loosely by DFT, which in a few left the potential's cell as it was.", "The formation energy leaves out zero-point energy, which matters with so much hydrogen.", "The cohesive energy is relative to free atoms, and not to free molecules.", "An organic compound can lie far above the hull and still keep, since its bonds change only over high barriers.", "The groups are judged by their atoms' distances, and leave out bonds to metals.", "A label such as C1 counts that element's sites, in the structure's order.", "The formation energy is relative to graphite, H₂ molecules, α-rhombohedral B and O₂ molecules.", "Our list of phases has no other structure of this formula, so none was compared.", "In a crystal of molecules, the gap in r²SCAN+rVV10 was typically 35 to 45% narrower than by G₀W₀ in our tests."], "structure": {"cell": {"a": 5.165, "b": 11.836, "c": 10.325}, "sites": [["C", "8c", 0.0384, 0.0768, 0.0946], ["C", "8c", 0.1653, 0.5883, 0.493], ["C", "8c", 0.2135, 0.5118, 0.5917], ["H", "8c", 0.1273, 0.0199, 0.6591], ["H", "8c", 0.2174, 0.6756, 0.819], ["B", "8c", 0.1684, 0.7346, 0.3623], ["O", "8c", 0.0354, 0.1669, 0.1785], ["O", "8c", 0.2017, 0.1861, 0.4657]], "relaxed_in": "r²SCAN+rVV10", "before_relaxation": {"source": "a measured one from the Crystallography Open Database", "space_group": "Pbca", "cell": {"a": 5.27, "b": 12.231, "c": 10.416}, "sites": [["C", "8c", 0.04, 0.0744, 0.093], ["C", "8c", 0.1563, 0.5872, 0.4948], ["C", "8c", 0.206, 0.5133, 0.5921], ["H", "8c", 0.155, 0.0225, 0.6549], ["H", "8c", 0.198, 0.6902, 0.8243], ["B", "8c", 0.156, 0.729, 0.3658], ["O", "8c", 0.04, 0.1626, 0.1764], ["O", "8c", 0.2172, 0.1838, 0.4691]]}}, "values": {"formation_energy_eV_per_atom": -0.629, "energy_above_hull_meV_per_atom": 430, "cohesive_energy_eV_per_atom": 5.6, "band_gap_eV": 3.99, "gap_is_direct": false, "least_direct_gap_eV": 4.0, "density_g_per_cm3": 1.7, "volume_Å3_per_atom": 9.86, "magnetic_order": "none", "covalent_groups_of_non_metals_per_formula_unit": {"C6H4B2O4": 1}, "dimensions_of_bonding": 0, "is_polar": false, "nearest_neighbours_Å": {"C–H": 1.08, "H–B": 1.18, "C–O": 1.37}, "neighbours": {"C1 and C2": "1 O at 1.37 Å and 2 C at 1.39 Å", "C3": "1 H at 1.08 Å and 2 C at 1.39 Å (C–C–C 113°)", "H1": "1 C at 1.08 Å", "H2": "1 B at 1.18 Å", "B": "1 H at 1.18 Å and 2 O at 1.39 Å (O–B–O 111°)", "O1 and O2": "1 C at 1.37 Å and 1 B at 1.39 Å (C–O–B 105°)"}, "lowest_mixture_of_other_formulas": [{"formula": "HBO2", "space_group": "P2_1/c", "share_of_atoms": 0.5, "formation_energy_eV_per_atom": -2.038, "structure_is_from": "the Materials Project"}, {"formula": "C", "share_of_atoms": 0.344}, {"formula": "CH4", "space_group": "I-43m", "share_of_atoms": 0.156, "formation_energy_eV_per_atom": -0.258, "structure_is_from": "the Materials Project"}], "energy_above_that_mixture_meV_per_atom": 430}, "measured": ["Measured at 150 K: a = 5.270 Å, b = 12.231 Å and c = 10.416 Å (Aldridge et al., Journal of the Chemical Society Dalton Transactions, 2002; COD 7702784). The relaxed volume is 6.0% smaller. In the measured cell, the relaxed fractional coordinates put every atom but H within 0.11 Å of its measured place, and every H within 0.22 Å. A measured place of H is often rough, above all where it was found with X-rays, which hardly see H and put it too near the atom that it is bonded to.", "Measured: volume 10.49 Å³/atom (150 K, diffraction)."], "notes_on_the_results": {"notes": ["Its volume ends 6% smaller than in the measured structure from which it began. The calculation leaves out thermal and zero-point expansion.", "The strongest bonds, judged by their lengths, form separate C₆H₄B₂O₄ groups, and the shortest contact between those is B–O at 2.57 Å.", "The relaxed crystal is itself among the listed phases, and the Materials Project or the COD lists a sample in its space group.", "No moments survive from a start with parallel spins.", "The band gap is indirect, from a point near k = (0.43, 0, 0) to a point near k = (0.29, 0.44, 0). At their nearest, the two edges' k-points lie 0.29 Å⁻¹ apart. The least direct gap lies at a point near k = (0.3, 0, 0). Here k is in the reciprocal axes of the conventional cell."]}, "run_times": {"relaxation_and_ground_state": ["The learned potential PET-MAD, first guess at the structure, which DFT may not use (64 atoms): 19 s on 4 vCPUs (Intel Xeon).", "r²SCAN+rVV10 single point (64 atoms, 16 k-points, spin-polarised): 18 s on 16 vCPUs (AMD EPYC).", "r²SCAN+rVV10 relaxation, 2 runs (64 atoms): 16 s (72 k-points, 2 steps) and 32 s (16 k-points, 13 steps) on 16 vCPUs (AMD EPYC).", "r²SCAN+rVV10 single point with band energies, 2 runs (64 atoms, 16 k-points): 17 s (bands at 52 k-points) and 17 s (bands at 39 k-points) on 16 vCPUs (AMD EPYC).", "Together these used 28 vCPU-minutes."]}}